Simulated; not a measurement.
{"material": "amorphous B₀.₈Hf₀.₂O₁.₆ on monolayer MoTe₂", "family": "amorphous insulators on monolayer channels", "design": {"channel": "MoTe2", "host": "B", "guest": "Hf", "share": 0.2, "nitrogen": 0}, "what": "one periodic stack of amorphous B₀.₈Hf₀.₂O₁.₆ and monolayer MoTe₂, with two interfaces", "formula": "Hf13Mo12B52H8O108Te24", "method": "A stack is periodic, with one perfect trigonal prismatic sheet of 12 formula units between the two faces of a film of the insulator. The film was melted and quenched alone by the learned potential PET-MAD, with every mass set to 25 u, and four hydrogens on each face, which extra anions balance (two H₂O in an oxide). Restraints kept it within 21 Å, the anions apart, and each hydrogen on an anion near its face. That potential, with D3's dispersion, laid the sheet on the film and set the stack's height. Then r²SCAN+rVV10 relaxed its atoms for up to about eight steps at Γ, and r²SCAN at one other k-point lined up the sheet and the film's middle by the potentials at their atoms. The insulator's edges are medians over 6 cells of the glass alone, which PET-MAD quenched and r²SCAN relaxed. They are from PBE0 with 1/ε∞ of exact exchange, in one snapshot of PET-MAD's zero-point and 300 K vibrations. The sheet is cut from the 2H crystal, as r²SCAN+rVV10 relaxes that. Its edges are the free sheet's in HSE06, each moved as spin–orbit coupling moves r²SCAN's. The code is our DFT code, but for the crystal, the spin–orbit shifts and the glass's ε∞, which are VASP's.", "check_against_measurements": {"summary": "This method failed its check, against 20 barriers for holes by photoemission on MoS₂ and WS₂ of one or more layers. A change of insulator was 1.31 eV off (root mean square), where 0.5 was allowed and predicting no change gives 1.28. The values were 1.0 eV off, and the worst, one each of TiO₂ and ZnO, 2.5 eV. Three changes of channel on silica were 0.95 eV off, against 0.57. Six conduction edges by internal photoemission were from 0.4 eV too low to 1.4 eV too high. These figures are from before hydrogen was tethered to the anions in the melt. The channel's gap, which the barrier for electrons subtracts, is unchecked, as are the density, the permittivity and the bonds.", "properties": {}}, "caveats": ["The barriers rest on the dipoles of the film's faces, which the potential and the assumed amount of hydrogen set, and the standard errors leave that out. The potential feels no long-range field, and nothing keeps a film unpolarised. So a stack's barriers are for the film's middle, between faces whose own can differ by 2 eV. An insulator that is grown on a sheet may meet it quite differently, and its screening of the sheet's gap isn't included.", "A stack has a gap if r²SCAN gives it over 0.3 eV at its one k-point. The others are averaged in, and the mean is unsound if they are the majority.", "By our own rule, a cell is partly crystallised if its cations' strongest Bragg peak is over half a perfect crystal's. Glassy ones have 0.15 to 0.4 of it, and some lie between.", "The hybrid's gaps of these glasses can miss those of real films by about 2 eV either way. Silica's is 9.9 eV against a measured 8.9 (Afanas'ev and Stesmans, 2000).", "The quick quench leaves defects in some films, such as molecules of water, or silicon with under four anions."], "this_stack": {"electron_barrier_ev": 2.849, "hole_barrier_ev": 4.815, "r2scan_gap_at_one_k_point_ev": 1.524}, "mean_of_all_stacks": {"electron_barrier_ev": 2.678, "hole_barrier_ev": 4.985, "percent_with_a_gap": 100.0}, "partly_crystallised": false, "strongest_bragg_peak_of_the_cations": 0.131, "closest_pair_across_without_hydrogen": {"atoms": "Te–O", "angstrom": 3.21}, "hydrogens_on_no_anion": 0, "oxygens_with_two_or_more_hydrogens": 1, "quench_ps": 14.7, "structure_from_learned_potential": {"lattice_angstrom": [[12.271, 0.0, 0.0], [-6.135, 10.627, 0.0], [0.0, 0.0, 27.495]], "sites_fractional": [["Mo", 0.1669, 0.6737, 0.0567], ["Te", 0.8323, 0.3398, 0.9906], ["Te", 0.8343, 0.3399, 0.1217], ["Mo", 0.3334, 0.0059, 0.057], ["Te", 0.9997, 0.672, 0.991], ["Te", 0.0001, 0.6738, 0.1216], ["Mo", 0.1672, 0.1733, 0.056], ["Te", 0.8328, 0.8389, 0.9907], ["Te", 0.835, 0.8417, 0.1213], ["Mo", 0.3332, 0.5055, 0.057], ["Te", 0.0003, 0.1732, 0.9906], ["Te", 0.9996, 0.1735, 0.1206], ["Mo", 0.501, 0.8405, 0.0579], ["Te", 0.1678, 0.5074, 0.9911], ["Te", 0.1662, 0.5064, 0.1213], ["Mo", 0.4993, 0.3397, 0.0572], ["Te", 0.1682, 0.0058, 0.9906], ["Te", 0.1659, 0.0063, 0.1212], ["Mo", 0.6673, 0.6732, 0.0571], ["Te", 0.3342, 0.3398, 0.9912], ["Te", 0.3315, 0.3383, 0.1223], ["Mo", 0.8329, 0.0065, 0.0558], ["Te", 0.4995, 0.6735, 0.9925], ["Te", 0.5001, 0.6721, 0.1226], ["Mo", 0.6673, 0.1735, 0.0566], ["Te", 0.3352, 0.84, 0.9924], ["Te", 0.3328, 0.8392, 0.1226], ["Mo", 0.8335, 0.5063, 0.0566], ["Te", 0.4989, 0.173, 0.9919], ["Te", 0.5004, 0.1727, 0.122], ["Mo", 0.0, 0.8396, 0.0558], ["Te", 0.6663, 0.5056, 0.9914], ["Te", 0.6672, 0.5059, 0.1221], ["Mo", 0.9996, 0.3405, 0.0557], ["Te", 0.6649, 0.0059, 0.9911], ["Te", 0.6688, 0.0079, 0.1221], ["B", 0.1062, 0.9033, 0.2761], ["B", 0.7597, 0.6991, 0.5632], ["B", 0.6676, 0.2546, 0.6577], ["O", 0.9807, 0.5175, 0.2248], ["B", 0.2947, 0.1898, 0.8103], ["B", 0.4778, 0.7729, 0.5374], ["O", 0.6636, 0.7255, 0.5681], ["O", 0.9871, 0.2534, 0.3358], ["O", 0.5043, 0.0757, 0.3844], ["O", 0.4412, 0.5246, 0.5193], ["O", 0.3126, 0.3849, 0.7212], ["B", 0.7282, 0.4036, 0.7382], ["B", 0.924, 0.4364, 0.7173], ["Hf", 0.4862, 0.1925, 0.7331], ["B", 0.3353, 0.4466, 0.3825], ["O", 0.6869, 0.0139, 0.4204], ["O", 0.5414, 0.4236, 0.3316], ["B", 0.9131, 0.3351, 0.4655], ["O", 0.0326, 0.1739, 0.4327], ["O", 0.5727, 0.1137, 0.7666], ["O", 0.5659, 0.3823, 0.488], ["Hf", 0.8421, 0.7757, 0.4524], ["O", 0.572, 0.1744, 0.875], ["O", 0.0172, 0.8878, 0.8468], ["O", 0.1625, 0.8334, 0.2763], ["B", 0.5042, 0.8572, 0.6655], ["Hf", 0.6934, 0.1571, 0.3881], ["O", 0.6788, 0.3315, 0.696], ["B", 0.1282, 0.4892, 0.5052], ["B", 0.4978, 0.0504, 0.865], ["B", 0.9971, 0.9104, 0.3513], ["O", 0.8556, 0.4911, 0.7387], ["O", 0.7943, 0.6933, 0.5168], ["O", 0.7219, 0.5846, 0.4228], ["O", 0.5523, 0.5784, 0.2777], ["O", 0.8866, 0.1194, 0.4985], ["B", 0.1001, 0.7673, 0.4543], ["O", 0.5361, 0.9845, 0.8359], ["O", 0.8918, 0.6936, 0.8055], ["O", 0.2673, 0.8579, 0.8163], ["O", 0.0821, 0.3494, 0.7387], ["O", 0.9228, 0.6901, 0.6738], ["B", 0.5609, 0.6897, 0.5967], ["B", 0.6738, 0.6942, 0.842], ["O", 0.4178, 0.7663, 0.6957], ["O", 0.229, 0.3106, 0.382], ["B", 0.5427, 0.5889, 0.768], ["B", 0.7882, 0.7635, 0.3346], ["O", 0.1268, 0.6979, 0.7617], ["O", 0.9029, 0.1772, 0.2593], ["O", 0.1285, 0.6199, 0.6177], ["O", 0.379, 0.985, 0.8851], ["O", 0.4441, 0.4869, 0.7915], ["O", 0.8724, 0.8377, 0.3703], ["O", 0.1449, 0.0032, 0.245], ["O", 0.0241, 0.6509, 0.322], ["O", 0.848, 0.2916, 0.5078], ["O", 0.0105, 0.5055, 0.6845], ["O", 0.5277, 0.1721, 0.5016], ["B", 0.4966, 0.2668, 0.5067], ["O", 0.8148, 0.1518, 0.572], ["O", 0.5324, 0.6054, 0.7204], ["O", 0.1454, 0.8237, 0.4989], ["B", 0.2666, 0.1422, 0.5252], ["O", 0.9973, 0.0464, 0.8079], ["O", 0.2572, 0.2332, 0.662], ["O", 0.3815, 0.1782, 0.3991], ["B", 0.5039, 0.0466, 0.6246], ["O", 0.0612, 0.5035, 0.3666], ["B", 0.4886, 0.4919, 0.3156], ["B", 0.0934, 0.5179, 0.6471], ["O", 0.4316, 0.7746, 0.4044], ["Hf", 0.256, 0.6693, 0.3855], ["O", 0.3202, 0.0609, 0.7148], ["O", 0.2461, 0.7285, 0.32], ["B", 0.8816, 0.1953, 0.3078], ["O", 0.095, 0.9635, 0.6332], ["Hf", 0.154, 0.0317, 0.6973], ["B", 0.1437, 0.7339, 0.3066], ["O", 0.7511, 0.6779, 0.2346], ["B", 0.4621, 0.0674, 0.5313], ["O", 0.8786, 0.3168, 0.7347], ["B", 0.9432, 0.0831, 0.4633], ["O", 0.7212, 0.658, 0.6805], ["B", 0.9982, 0.1118, 0.7681], ["O", 0.5038, 0.0798, 0.5785], ["Hf", 0.98, 0.711, 0.7421], ["B", 0.1014, 0.0192, 0.5895], ["O", 0.7243, 0.7923, 0.3018], ["O", 0.2066, 0.0596, 0.5625], ["O", 0.4803, 0.3692, 0.8849], ["O", 0.8516, 0.4676, 0.3522], ["O", 0.4296, 0.4677, 0.418], ["O", 0.8188, 0.6788, 0.6009], ["O", 0.1659, 0.7229, 0.4289], ["B", 0.2761, 0.8838, 0.8645], ["O", 0.5555, 0.8862, 0.518], ["O", 0.2277, 0.4703, 0.508], ["O", 0.9917, 0.7587, 0.4384], ["O", 0.7332, 0.0867, 0.6493], ["B", 0.0251, 0.2468, 0.2442], ["B", 0.0227, 0.4462, 0.2297], ["O", 0.4648, 0.3282, 0.6986], ["O", 0.3594, 0.9639, 0.5137], ["B", 0.9591, 0.2743, 0.7483], ["O", 0.0041, 0.0383, 0.5767], ["B", 0.8495, 0.1868, 0.525], ["B", 0.2514, 0.8534, 0.5244], ["O", 0.6145, 0.2879, 0.3941], ["O", 0.1807, 0.811, 0.8963], ["B", 0.9005, 0.7861, 0.8351], ["B", 0.9407, 0.0568, 0.6142], ["B", 0.7288, 0.9723, 0.6461], ["O", 0.4142, 0.2094, 0.801], ["O", 0.3317, 0.7317, 0.7746], ["O", 0.5372, 0.9077, 0.757], ["O", 0.7523, 0.4627, 0.8659], ["O", 0.1052, 0.5642, 0.5337], ["B", 0.4292, 0.8003, 0.7435], ["B", 0.3538, 0.5568, 0.5121], ["O", 0.7645, 0.1594, 0.3242], ["Hf", 0.5574, 0.5329, 0.4662], ["O", 0.074, 0.1292, 0.7284], ["O", 0.7947, 0.7746, 0.8571], ["B", 0.979, 0.5378, 0.3475], ["O", 0.7577, 0.2774, 0.6243], ["B", 0.6754, 0.6641, 0.2844], ["O", 0.4789, 0.7306, 0.5837], ["B", 0.1618, 0.6526, 0.5709], ["B", 0.3537, 0.3162, 0.6913], ["O", 0.3864, 0.4891, 0.3347], ["Hf", 0.0745, 0.3433, 0.3946], ["O", 0.4684, 0.9309, 0.6409], ["B", 0.3427, 0.3884, 0.7709], ["O", 0.549, 0.1481, 0.6591], ["Hf", 0.5738, 0.8486, 0.4478], ["B", 0.0737, 0.0048, 0.8263], ["B", 0.5512, 0.0042, 0.7867], ["O", 0.6468, 0.6699, 0.7938], ["O", 0.6466, 0.7358, 0.4504], ["O", 0.0563, 0.8916, 0.7403], ["O", 0.8713, 0.2898, 0.4206], ["O", 0.1378, 0.4386, 0.6412], ["O", 0.2033, 0.0768, 0.8283], ["O", 0.093, 0.9998, 0.3757], ["Hf", 0.5871, 0.3277, 0.8462], ["O", 0.643, 0.3755, 0.7731], ["B", 0.7727, 0.1752, 0.6134], ["O", 0.5797, 0.6418, 0.8759], ["O", 0.2678, 0.2823, 0.7978], ["O", 0.5322, 0.6152, 0.6367], ["O", 0.3888, 0.2326, 0.5337], ["O", 0.0435, 0.4202, 0.467], ["O", 0.1081, 0.2085, 0.235], ["O", 0.2104, 0.1325, 0.4819], ["O", 0.2484, 0.7755, 0.5608], ["O", 0.3905, 0.6838, 0.5048], ["Hf", 0.1318, 0.2978, 0.6784], ["O", 0.7526, 0.6393, 0.3234], ["O", 0.0735, 0.3756, 0.2336], ["Hf", 0.6959, 0.4695, 0.369], ["O", 0.909, 0.9594, 0.461], ["O", 0.9148, 0.1569, 0.7675], ["O", 0.2554, 0.504, 0.3968], ["B", 0.5991, 0.6295, 0.6781], ["O", 0.0028, 0.8772, 0.3041], ["O", 0.6216, 0.8694, 0.6616], ["Hf", 0.2113, 0.1539, 0.4122], ["B", 0.4906, 0.1773, 0.3926], ["B", 0.8213, 0.6777, 0.6506], ["O", 0.824, 0.9592, 0.628], ["B", 0.2387, 0.7599, 0.7844], ["O", 0.9964, 0.1667, 0.6393], ["H", 0.2166, 0.0178, 0.2259], ["H", 0.8393, 0.7123, 0.2428], ["H", 0.0866, 0.1232, 0.2432], ["H", 0.7221, 0.598, 0.2179], ["H", 0.1036, 0.7574, 0.8794], ["H", 0.4869, 0.4509, 0.8818], ["H", 0.8102, 0.5351, 0.847], ["H", 0.6124, 0.6711, 0.9081]]}, "structure_after_r2scan": {"lattice_angstrom": [[12.271, 0.0, 0.0], [-6.135, 10.627, 0.0], [0.0, 0.0, 27.495]], "sites_fractional": [["Mo", 0.1137, 0.7035, 0.0567], ["Te", 0.7795, 0.3668, 0.9903], ["Te", 0.7808, 0.3669, 0.1224], ["Mo", 0.2821, 0.0339, 0.0566], ["Te", 0.9474, 0.7003, 0.9901], ["Te", 0.9473, 0.7017, 0.1223], ["Mo", 0.1142, 0.204, 0.0554], ["Te", 0.7795, 0.8673, 0.9901], ["Te", 0.7809, 0.8687, 0.1222], ["Mo", 0.2836, 0.5337, 0.056], ["Te", 0.9462, 0.2008, 0.9899], ["Te", 0.9465, 0.2007, 0.1209], ["Mo", 0.4451, 0.8656, 0.0574], ["Te", 0.1144, 0.5353, 0.9916], ["Te", 0.1148, 0.5343, 0.1202], ["Mo", 0.4424, 0.3633, 0.0566], ["Te", 0.1138, 0.0336, 0.991], ["Te", 0.1122, 0.0349, 0.1197], ["Mo", 0.6139, 0.7044, 0.0567], ["Te", 0.2813, 0.3679, 0.9896], ["Te", 0.2788, 0.3667, 0.1223], ["Mo", 0.7814, 0.0335, 0.0559], ["Te", 0.4474, 0.7023, 0.9908], ["Te", 0.4466, 0.6999, 0.1227], ["Mo", 0.6134, 0.2029, 0.0567], ["Te", 0.2813, 0.8677, 0.9917], ["Te", 0.2798, 0.8678, 0.123], ["Mo", 0.7843, 0.5339, 0.0565], ["Te", 0.4462, 0.1998, 0.991], ["Te", 0.446, 0.1999, 0.1226], ["Mo", 0.9437, 0.8646, 0.0558], ["Te", 0.6138, 0.5332, 0.9931], ["Te", 0.6132, 0.5333, 0.12], ["Mo", 0.9446, 0.3657, 0.0559], ["Te", 0.6119, 0.0335, 0.9918], ["Te", 0.6146, 0.0349, 0.1216], ["B", 0.1112, 0.8892, 0.2734], ["B", 0.7597, 0.6913, 0.5635], ["B", 0.686, 0.2455, 0.6597], ["O", 0.9697, 0.5034, 0.2368], ["B", 0.3073, 0.1778, 0.8084], ["B", 0.4852, 0.7697, 0.5382], ["O", 0.6749, 0.7317, 0.5717], ["O", 0.9982, 0.2585, 0.3391], ["O", 0.514, 0.0734, 0.3877], ["O", 0.4619, 0.5262, 0.5248], ["O", 0.3339, 0.38, 0.7182], ["B", 0.7433, 0.3871, 0.7419], ["B", 0.9444, 0.4386, 0.7204], ["Hf", 0.5006, 0.1745, 0.7345], ["B", 0.3457, 0.4497, 0.3884], ["O", 0.6982, 0.0175, 0.425], ["O", 0.5455, 0.4223, 0.3358], ["B", 0.9265, 0.3308, 0.4725], ["O", 0.0398, 0.1697, 0.434], ["O", 0.5623, 0.0656, 0.7594], ["O", 0.5896, 0.386, 0.4878], ["Hf", 0.848, 0.7716, 0.4517], ["O", 0.5889, 0.1703, 0.8739], ["O", 0.0203, 0.8799, 0.8438], ["O", 0.1647, 0.8166, 0.2756], ["B", 0.5433, 0.8738, 0.6573], ["Hf", 0.7047, 0.1604, 0.3925], ["O", 0.6949, 0.3147, 0.6998], ["B", 0.146, 0.4839, 0.5109], ["B", 0.5193, 0.0459, 0.8627], ["B", 0.0084, 0.9042, 0.3509], ["O", 0.8673, 0.4844, 0.7405], ["O", 0.7806, 0.6761, 0.5156], ["O", 0.732, 0.5848, 0.4218], ["O", 0.5581, 0.5777, 0.2818], ["O", 0.9006, 0.1131, 0.5022], ["B", 0.1092, 0.7651, 0.46], ["O", 0.5682, 0.9836, 0.8367], ["O", 0.8829, 0.6935, 0.8004], ["O", 0.3123, 0.8525, 0.8066], ["O", 0.1024, 0.3426, 0.7369], ["O", 0.9236, 0.6781, 0.6734], ["B", 0.5671, 0.6874, 0.5978], ["B", 0.6746, 0.6946, 0.8446], ["O", 0.4433, 0.7964, 0.6847], ["O", 0.2403, 0.3129, 0.3864], ["B", 0.5487, 0.5926, 0.7689], ["B", 0.8036, 0.7547, 0.3324], ["O", 0.1159, 0.6856, 0.7759], ["O", 0.9086, 0.1765, 0.2633], ["O", 0.1542, 0.6275, 0.6226], ["O", 0.3948, 0.9789, 0.8771], ["O", 0.4554, 0.4817, 0.7903], ["O", 0.8841, 0.8262, 0.3699], ["O", 0.1448, 0.9817, 0.2395], ["O", 0.0302, 0.6464, 0.3276], ["O", 0.8631, 0.2845, 0.5152], ["O", 0.0342, 0.5139, 0.6893], ["O", 0.5337, 0.1685, 0.4974], ["B", 0.509, 0.2679, 0.502], ["O", 0.8254, 0.1349, 0.5764], ["O", 0.5396, 0.6119, 0.7211], ["O", 0.1535, 0.8149, 0.5055], ["B", 0.2761, 0.137, 0.5206], ["O", 0.0117, 0.0406, 0.8028], ["O", 0.2795, 0.2261, 0.6602], ["O", 0.3885, 0.1747, 0.4007], ["B", 0.5248, 0.0544, 0.6178], ["O", 0.0693, 0.5023, 0.3731], ["B", 0.4964, 0.4947, 0.3203], ["B", 0.1157, 0.5235, 0.6513], ["O", 0.4402, 0.7782, 0.4063], ["Hf", 0.2636, 0.6684, 0.3895], ["O", 0.3344, 0.0517, 0.7131], ["O", 0.2513, 0.7201, 0.3231], ["B", 0.8917, 0.1975, 0.3114], ["O", 0.1198, 0.953, 0.6296], ["Hf", 0.1713, 0.0238, 0.6938], ["B", 0.1485, 0.7247, 0.309], ["O", 0.7437, 0.6567, 0.2323], ["B", 0.467, 0.0664, 0.5279], ["O", 0.9017, 0.3189, 0.7366], ["B", 0.9517, 0.0782, 0.4645], ["O", 0.7247, 0.6527, 0.6802], ["B", 0.0124, 0.1038, 0.7627], ["O", 0.4963, 0.0903, 0.5764], ["Hf", 0.9824, 0.7031, 0.7426], ["B", 0.126, 0.0112, 0.5865], ["O", 0.7405, 0.786, 0.3006], ["O", 0.2342, 0.0603, 0.5607], ["O", 0.4601, 0.3449, 0.8794], ["O", 0.8587, 0.4579, 0.3559], ["O", 0.4388, 0.4698, 0.4242], ["O", 0.8192, 0.6665, 0.5999], ["O", 0.1754, 0.7243, 0.4331], ["B", 0.2986, 0.8764, 0.8544], ["O", 0.5609, 0.8838, 0.5192], ["O", 0.2448, 0.4631, 0.5133], ["O", 0.0006, 0.7582, 0.4453], ["O", 0.7813, 0.0924, 0.6585], ["B", 0.0259, 0.2421, 0.2428], ["B", 0.0191, 0.4382, 0.2342], ["O", 0.4836, 0.3162, 0.7007], ["O", 0.3711, 0.9573, 0.5104], ["B", 0.9788, 0.2699, 0.746], ["O", 0.0274, 0.0289, 0.574], ["B", 0.8624, 0.1771, 0.53], ["B", 0.2664, 0.8494, 0.5264], ["O", 0.6212, 0.2863, 0.3954], ["O", 0.1939, 0.799, 0.8806], ["B", 0.8995, 0.7836, 0.8334], ["B", 0.9718, 0.0554, 0.6122], ["B", 0.7688, 0.975, 0.6507], ["O", 0.4266, 0.1948, 0.8005], ["O", 0.3079, 0.7092, 0.7487], ["O", 0.526, 0.8568, 0.7656], ["O", 0.7402, 0.4689, 0.8691], ["O", 0.1289, 0.5628, 0.5395], ["B", 0.4298, 0.7886, 0.7339], ["B", 0.3706, 0.5523, 0.5154], ["O", 0.775, 0.1599, 0.3293], ["Hf", 0.5742, 0.5358, 0.4696], ["O", 0.088, 0.1214, 0.7229], ["O", 0.7978, 0.7719, 0.8586], ["B", 0.9859, 0.533, 0.3524], ["O", 0.7797, 0.2685, 0.628], ["B", 0.6849, 0.6562, 0.2831], ["O", 0.4847, 0.7273, 0.5848], ["B", 0.1862, 0.6547, 0.5752], ["B", 0.375, 0.3066, 0.6904], ["O", 0.397, 0.4958, 0.3409], ["Hf", 0.0837, 0.343, 0.3987], ["O", 0.5308, 0.95, 0.624], ["B", 0.3592, 0.3808, 0.7685], ["O", 0.5657, 0.1441, 0.6564], ["Hf", 0.5827, 0.8485, 0.4489], ["B", 0.0834, 0.9959, 0.8232], ["B", 0.552, 0.9689, 0.7873], ["O", 0.6458, 0.678, 0.796], ["O", 0.6552, 0.7362, 0.4496], ["O", 0.0718, 0.8836, 0.7367], ["O", 0.8818, 0.2893, 0.4276], ["O", 0.1533, 0.4394, 0.6435], ["O", 0.2133, 0.0651, 0.8255], ["O", 0.1011, 0.9963, 0.3758], ["Hf", 0.5876, 0.319, 0.8489], ["O", 0.659, 0.3502, 0.7774], ["B", 0.8002, 0.1689, 0.6197], ["O", 0.5814, 0.6391, 0.8782], ["O", 0.2839, 0.2709, 0.793], ["O", 0.535, 0.609, 0.6371], ["O", 0.3953, 0.2384, 0.5225], ["O", 0.0573, 0.4149, 0.4739], ["O", 0.1021, 0.1978, 0.2301], ["O", 0.2045, 0.1125, 0.4806], ["O", 0.2729, 0.7769, 0.563], ["O", 0.4032, 0.6773, 0.5052], ["Hf", 0.1565, 0.2971, 0.6763], ["O", 0.7659, 0.6298, 0.3208], ["O", 0.0739, 0.3705, 0.232], ["Hf", 0.7045, 0.4671, 0.3693], ["O", 0.9137, 0.9538, 0.4603], ["O", 0.9296, 0.1494, 0.7619], ["O", 0.2646, 0.505, 0.4032], ["B", 0.6035, 0.6274, 0.6785], ["O", 0.0153, 0.8726, 0.3042], ["O", 0.6548, 0.873, 0.6614], ["Hf", 0.2181, 0.1504, 0.4116], ["B", 0.4985, 0.1743, 0.3946], ["B", 0.823, 0.6678, 0.6501], ["O", 0.8618, 0.9589, 0.6321], ["B", 0.2429, 0.7472, 0.7779], ["O", 0.0308, 0.1718, 0.6323], ["H", 0.2111, 0.9906, 0.2181], ["H", 0.8199, 0.651, 0.2328], ["H", 0.0768, 0.1113, 0.2375], ["H", 0.6857, 0.599, 0.2073], ["H", 0.1269, 0.7398, 0.86], ["H", 0.4694, 0.4253, 0.8885], ["H", 0.8049, 0.5402, 0.8517], ["H", 0.6151, 0.6611, 0.9109]]}, "definitions": "The barrier for holes is the channel's valence edge less the insulator's, and that for electrons is the insulator's conduction edge less the channel's. By our own rule, the glass's valence edge passes over one filled level for every 20 anions, which in oxides usually puts it 0.2 to 0.7 eV under the highest, and with nitrogen can put it further. Its conduction edge passes over up to as many empty levels that are spread over fewer than ten atoms.", "run_times": ["r²SCAN and HSE06 on the channel in our DFT code, 2 runs (3 to 12 atoms): 17 to 235 s each on 16 vCPUs (AMD EPYC, Intel Xeon).", "melt, quench and vibrations of the glass with PET-MAD, 6 runs (117 atoms): 2,475 to 3,810 s each on 4 vCPUs (AMD EPYC).", "r²SCAN relaxation of the glass in our DFT code, 6 runs (117 atoms): 193 to 796 s each on 16 vCPUs (AMD EPYC).", "levels of the glass in our DFT code, once with HSE06 and twice with dielectric-dependent PBE0, 6 runs (117 atoms): 282 to 565 s each on 16 vCPUs (AMD EPYC, Intel Xeon).", "melt and quench of the film with PET-MAD, 16 runs (181 atoms): 1,785 to 5,230 s each on 4 vCPUs (AMD EPYC, Intel Xeon).", "relaxation of the sheet on the film with PET-MAD and D3, 16 runs (217 atoms): 656 to 1,534 s each on 4 vCPUs (AMD EPYC).", "r²SCAN+rVV10 relaxation of the stack in our DFT code, 16 runs (217 atoms): 129 to 228 s each on 16 vCPUs (AMD EPYC, Intel Xeon)."]}